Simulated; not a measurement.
{"formula": "Cu2CdSiS4", "space_group": "Pmn2_1", "property": "relaxed structure and ground state", "method": {"name": "PBE0", "program": "dft", "in_general": "The crystal is relaxed with density functional theory in a plane-wave PAW code, using PBE0, a hybrid functional with a quarter of exact exchange, with spin. DFT starts from a learned potential's guess (PET-MAD or PET-OMat) where that lies near the starting structure, and from the starting structure too where the guess goes far. A few collinear magnetic orders are tried wherever a moment survives, and the relaxation keeps the starting symmetry unless such an order lowers it. All this is at 0 K, for perfectly ordered crystals, without zero-point energy, spin–orbit coupling, a Hubbard U or long-range dispersion forces. Here r²SCAN relaxes each crystal first and searches its magnetic orders. PBE0 then relaxes it again on a coarser k-mesh, and its energy is corrected to the usual mesh by the change that r²SCAN shows between the two. In HSE06, where we tested it, that leaves an error of about 2 meV per atom in an insulator, and up to 20 in a metal. Where both functionals give a crystal no moments and a gap of over 0.15 eV, and r²SCAN shows that the coarser mesh displaces its structure, that is corrected in the same way.", "caveats": ["PBE0 is meant for wide gaps. In our tests, those that it put under 5 eV were 0.5 eV too wide on average, though ZnO's and AgCl's were a little too narrow."]}, "values": {"volume_Å3_per_atom": 19.45, "density_g_per_cm3": 4.22, "formation_energy_eV_per_atom": -0.669, "band_gap_eV": 3.03, "least_direct_gap_eV": 3.03, "magnetic_order": "none"}, "structure": {"cell": {"a": 7.637, "b": 6.504, "c": 6.265}, "sites": [["Cu", "4b", 0.2478, 0.1758, 0], ["Cd", "2a", 0, 0.3485, 0.4952], ["Si", "2a", 0, 0.6803, 0.9934], ["S", "2a", 0, 0.3638, 0.901], ["S", "2a", 0, 0.7052, 0.3337], ["S", "4b", 0.2235, 0.8378, 0.8691]], "relaxed_in": "PBE0", "starting_structure": "a calculated one from the Materials Project", "before_relaxation": {"space_group": "Pmn2_1", "cell": {"a": 7.661, "b": 6.495, "c": 6.284}, "sites": [["Cu", "4b", 0.2482, 0.1756, 0], ["Cd", "2a", 0, 0.349, 0.497], ["Si", "2a", 0, 0.6812, 0.993], ["S", "2a", 0, 0.3594, 0.9047], ["S", "2a", 0, 0.7099, 0.3356], ["S", "4b", 0.2239, 0.8411, 0.8655]]}}, "notes_on_the_results": {"notes": ["Relaxed Cu₂CdSiS₄: space group Pmn2_1, 16 atoms in the primitive cell, 19.45 Å³ per atom, 4.22 g/cm³", "Neighbours: Cu has 4 S (2 at 2.32, 1 at 2.34 and 1 at 2.35 Å) [CuS₄ tetrahedron, angles 103 to 112°]. Cd has 4 S (1 at 2.53, 1 at 2.54 and 2 at 2.56 Å) [CdS₄ tetrahedron]. Si has 4 S at 2.14 Å [SiS₄ tetrahedron]. S1 has 1 Si at 2.14 Å, 2 Cu at 2.34 Å and 1 Cd at 2.54 Å. S2 has 1 Si at 2.14 Å, 2 Cu at 2.32 Å and 1 Cd at 2.53 Å. S3 has 1 Si at 2.14 Å, 2 Cu at 2.32 and 2.35 Å and 1 Cd at 2.56 Å. The shortest Cu–Cd distance is 3.64 Å, Cu–Si 3.74 Å, Cu–Cu 3.79 Å and Cd–Si 3.79 Å.", "Formation energy: −0.669 eV per atom, from fcc Cu (space group Fm-3m), hcp Cd (space group P6_3/mmc), Si (space group Fd-3m) and orthorhombic S₈ (space group Fddd).", "Magnetism: no moments.", "r²SCAN had relaxed the crystal to 19.11 Å³ per atom.", "Band gap (PBE0): 3.03 eV, direct, at Γ. On this structure r²SCAN's gap is 1.42 eV, and direct. PBE0 is meant for wide gaps. In our tests, those that it put under 5 eV were 0.5 eV too wide on average, though ZnO's and AgCl's were a little too narrow."]}, "run_times": {"this_calculation": ["r²SCAN single point, 4 runs (16 atoms): from 9 s (3×3×3 k-mesh) to 49 s (120 k-points) on 4 vCPUs, summing to 2.1 min.", "r²SCAN relaxation (16 atoms, 36 k-points, 5 steps): 17 s on 4 vCPUs (AMD EPYC).", "PBE0 relaxation (16 atoms, 3×3×3 k-mesh, 5 steps): 70 s on 16 vCPUs (AMD EPYC).", "r²SCAN single point with band energies (16 atoms, 36 k-points, bands at 55 k-points): 12 s on 16 vCPUs (AMD EPYC).", "r²SCAN single point with band energies (16 atoms, 36 k-points, bands at 4 k-points): 12 s on 4 vCPUs (AMD EPYC).", "PBE0 single point with band energies (16 atoms, 54 k-points, bands at 1 k-point): 61 s on 16 vCPUs (Intel Xeon).", "Together these used 48 vCPU-minutes."]}}